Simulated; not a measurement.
{"material": "Bi(0001) on MoN(0001) (δ-MoN structure)", "family": "metal films on conducting carbides and nitrides", "design": {"metal": "Bi(0001)", "substrate": "MoN(0001)"}, "interface": "Bi(0001) on MoN(0001) (δ-MoN structure)", "metal_structure": "α-arsenic", "model": "A clean film on a clean face, at 0 K. It is strained to a common cell with at least six of its atoms to a layer, and never to a smaller one or a multiple of that, even where the two lattices match, so it usually meets the face at many different sites. The work of adhesion is the work to part them, or twice the metal's surface energy if that is less. The contact angle follows from it by the Young–Dupré equation.", "method": "r²SCAN+rVV10 with PAW at 450 eV, in the DFT code. The learned potential PET-MAD searched for the face's reconstruction and the film's placing, and DFT relaxed the lowest that it found, with the ceramic's lower half held and the film's outer layers rigid. There is no dipole correction. The metal's surface energy is for the film's own strain, by r²SCAN+rVV10, with its own PAW datasets and a smooth cutoff centred on 330 eV. The crystal was strained in the plane as the film is, and its planes' spacing was relaxed. A slab of eight such planes, with one cell in the plane and so no room to reconstruct, was relaxed, and counted from that crystal. With no strain that method gives 0.31 J/m², against 0.31 at 450 eV in the DFT code. Each material's crystal, the ceramic's surface energy and an insulator's band edges were calculated once beforehand, and aren't among this design's timed runs. The crystals and edges are from the DFT code, and a surface energy whose method isn't given above is from the DFT code.", "check_against_measurements": {"summary": "The work of adhesion was compared with published wetting, mostly read at second hand (Samsonov 1980, Xiao 1996, Nicholas 1998, Frage 2002, and others). Nearly all is of liquid drops, whose works were divided by 0.78, the median ratio of the liquids' measured tensions to the calculated surface energies. Only six pairs on these crystals were scored, too few for a verdict. Changes between Ag, Cu, Co and Ni on TiN were 0.89 J/m² off, against 1.68 for predicting none. The one change of substrate was 2.7 J/m² off, against a single doubtful angle for Co on ZrN, so the least change is supported only for a change of metal. On TiN and TiC, Ag, Cu, Co and Sn came out 0.5 to 1.2 J/m² too high. Pairs that reacted in the laboratory or were disputed were left out, though some are allowed here, such as Co on TiC. The angle was not scored, and the height is unchecked. Those six are all on the rock salt structure. Two that were found later, Cu on Mo₂C and Ag on Ti₂SnC, were missed by 0.1 and 0.2 J/m². The second was calculated to wet fully, so its value is just twice silver's surface energy. The other structures are unchecked, as are films of Sb, Bi and compounds.", "properties": {"work of adhesion": {"bar": "missed, with an error in a change of 1.30 J/m² where at most 0.45 was allowed, on 4 independent changes where 8 were needed", "least_change_taken_as_resolved": "1.5 J/m²"}}}, "warnings": ["There is no spin–orbit coupling, which weakens the bonds of metallic bismuth, and lowers the conduction edge of a compound of lead or bismuth."], "caution": "Some of these results are doubtful; see the notes after them.", "work_of_adhesion_J_per_m2": 0.49, "work_to_part_J_per_m2": 0.82, "work_to_part_before_sides_relax_J_per_m2": 0.92, "work_to_part_by_PET_MAD_J_per_m2": 0.42, "given_back_as_sides_relax_J_per_m2": {"film": 0.06, "ceramic": 0.04}, "contact_angle_degrees": 0, "metal_surface_energy_J_per_m2": 0.24, "ceramic_surface_energy_mean_of_both_faces_J_per_m2": 2.77, "first_layer_above_highest_ceramic_atom_angstrom": 1.98, "first_layer_to_nearest_ceramic_atom": {"Bi–N": {"least_angstrom": 2.4, "mean_angstrom": 2.73, "film_atoms": 7, "film_atoms_near_the_least": 3, "near_means_within_angstrom": 0.35}, "Bi–Mo": {"least_angstrom": 2.97, "mean_angstrom": 3.34, "film_atoms": 7, "film_atoms_near_the_least": 5, "near_means_within_angstrom": 0.35}}, "in_the_top_angstrom_of_a_cell_of_the_bare_face": "2 N", "area_angstrom2": 113.5, "film_principal_strains": [-0.0429, -0.0429], "angle_as_laid_between_film_shortest_in_plane_bond_and_face_shortest_repeat_degrees": 19.1, "k_mesh": [3, 3, 1], "crystals": ["MoN is indexed in P63mc, with a = 5.723 Å, c = 5.630 Å, as DFT relaxed it. It started from the Crystallography Open Database's entry 1532798, which PET-MAD relaxed first.", "Bi is indexed in R-3m, with a = 4.521 Å, c = 12.034 Å, as DFT relaxed it. It started from the Crystallography Open Database's entry 9009658, which PET-MAD relaxed first."], "structure_relaxed_by_PET_MAD": {"cell_angstrom": [[11.447, 0.0, 0.0], [-5.723, 9.913, 0.0], [0.0, 0.0, 34.012]], "elements": ["N", "N", "N", "N", "N", "N", "N", "N", "N", "N", "N", "N", "Mo", "Mo", "Mo", "Mo", "Mo", "Mo", "Mo", "Mo", "Mo", "Mo", "Mo", "Mo", "Mo", "Mo", "Mo", "Mo", "N", "N", "N", "N", "N", "N", "N", "N", "N", "N", "N", "N", "N", "N", "N", "N", "Mo", "Mo", "Mo", "Mo", "Mo", "Mo", "Mo", "Mo", "Mo", "Mo", "Mo", "Mo", "Mo", "Mo", "Mo", "Mo", "N", "N", "N", "N", "N", "N", "N", "N", "N", "N", "N", "N", "N", "N", "N", "N", "Mo", "Mo", "Mo", "Mo", "Mo", "Mo", "Mo", "Mo", "Mo", "Mo", "Mo", "Mo", "Mo", "Mo", "Mo", "Mo", "N", "N", "N", "N", "N", "N", "N", "N", "N", "N", "N", "N", "N", "N", "N", "N", "Mo", "Mo", "Mo", "Mo", "Mo", "Mo", "Mo", "Mo", "Mo", "Mo", "Mo", "Mo", "Mo", "Mo", "Mo", "Mo", "N", "N", "N", "N", "Bi", "Bi", "Bi", "Bi", "Bi", "Bi", "Bi", "Bi", "Bi", "Bi", "Bi", "Bi", "Bi", "Bi", "Bi", "Bi", "Bi", "Bi", "Bi", "Bi", "Bi", "Bi", "Bi", "Bi", "Bi", "Bi", "Bi", "Bi", "Bi", "Bi", "Bi", "Bi", "Bi", "Bi", "Bi", "Bi", "Bi", "Bi", "Bi", "Bi", "Bi", "Bi"], "positions_angstrom": [[8.576, 3.297, 5.509], [5.714, 8.253, 5.509], [2.853, 3.297, 5.509], [-0.009, 8.253, 5.509], [1.432, 0.835, 5.507], [-1.429, 5.792, 5.507], [7.156, 0.835, 5.507], [4.294, 5.792, 5.507], [1.422, 5.79, 5.5], [4.284, 0.833, 5.5], [7.146, 5.79, 5.5], [10.008, 0.833, 5.5], [5.722, 9.913, 6.669], [8.584, 4.956, 6.669], [-0.001, 9.913, 6.669], [2.86, 4.956, 6.669], [4.248, 2.454, 6.607], [1.387, 7.411, 6.607], [9.972, 2.454, 6.607], [7.11, 7.411, 6.607], [1.474, 2.451, 6.612], [-1.388, 7.408, 6.612], [7.197, 2.451, 6.612], [4.335, 7.408, 6.612], [2.859, 0.045, 6.61], [-0.003, 5.002, 6.61], [8.582, 0.045, 6.61], [5.72, 5.002, 6.61], [0.003, 3.298, 7.914], [-2.858, 8.255, 7.914], [5.727, 3.298, 7.914], [2.865, 8.255, 7.914], [1.44, 0.82, 8.093], [-1.422, 5.777, 8.093], [7.164, 0.82, 8.093], [4.302, 5.777, 8.093], [4.271, 0.84, 8.061], [1.409, 5.797, 8.061], [9.994, 0.84, 8.061], [7.133, 5.797, 8.061], [2.863, 3.303, 8.106], [0.001, 8.26, 8.106], [8.586, 3.303, 8.106], [5.724, 8.26, 8.106], [11.377, 0.058, 9.484], [8.515, 5.015, 9.484], [5.654, 0.058, 9.484], [2.792, 5.015, 9.484], [1.321, 2.517, 9.449], [-1.541, 7.473, 9.449], [7.044, 2.517, 9.449], [4.182, 7.473, 9.449], [0.048, 4.83, 9.457], [-2.814, 9.787, 9.457], [5.772, 4.83, 9.457], [2.91, 9.787, 9.457], [-1.311, 2.506, 9.453], [-4.172, 7.462, 9.453], [4.413, 2.506, 9.453], [1.551, 7.462, 9.453], [2.862, 1.652, 10.747], [-0.0, 6.609, 10.747], [8.585, 1.652, 10.747], [5.723, 6.609, 10.747], [-1.432, 4.131, 10.925], [-4.293, 9.088, 10.925], [4.292, 4.131, 10.925], [1.43, 9.088, 10.925], [0.0, 1.651, 10.925], [-2.862, 6.608, 10.925], [5.723, 1.651, 10.925], [2.862, 6.608, 10.925], [1.432, 4.131, 10.925], [-1.43, 9.088, 10.925], [7.155, 4.131, 10.925], [4.293, 9.088, 10.925], [-5.682, 9.831, 12.329], [-2.825, 4.875, 12.323], [0.043, 9.832, 12.325], [2.904, 4.864, 12.336], [4.186, 2.466, 12.286], [1.322, 7.426, 12.292], [9.903, 2.475, 12.3], [7.046, 7.429, 12.3], [1.526, 2.46, 12.295], [-1.333, 7.422, 12.291], [7.248, 2.464, 12.301], [4.392, 7.424, 12.301], [2.812, 0.116, 12.271], [-0.049, 5.07, 12.262], [8.533, 0.12, 12.266], [5.675, 5.071, 12.266], [-0.011, 3.306, 13.651], [-2.869, 8.278, 13.666], [5.718, 3.31, 13.663], [2.857, 8.272, 13.638], [1.418, 0.831, 13.733], [-1.446, 5.79, 13.724], [7.134, 0.839, 13.737], [4.271, 5.796, 13.736], [4.313, 0.825, 13.676], [1.458, 5.781, 13.681], [10.036, 0.838, 13.685], [7.174, 5.789, 13.689], [2.789, 3.264, 16.122], [-0.032, 8.241, 16.126], [8.545, 3.326, 16.086], [5.698, 8.249, 16.12], [-0.018, 0.034, 15.085], [-2.87, 4.999, 15.074], [5.712, 0.033, 15.089], [2.852, 5.012, 15.113], [1.419, 2.5, 14.998], [-1.423, 7.466, 14.981], [7.133, 2.508, 15.036], [4.287, 7.47, 14.999], [0.031, 4.975, 15.041], [2.887, 0.016, 15.065], [5.738, 4.97, 15.038], [8.611, 0.008, 15.047], [-1.406, 2.475, 15.084], [-4.281, 7.44, 15.056], [4.292, 2.482, 15.044], [1.443, 7.436, 15.038], [4.263, 0.843, 16.23], [1.32, 5.783, 16.243], [9.917, 0.772, 16.25], [7.071, 5.764, 16.259], [5.092, 12.972, 18.189], [7.319, 5.79, 18.641], [8.12, 10.013, 18.072], [14.855, 4.51, 18.317], [11.432, 7.144, 18.423], [12.348, 11.478, 17.927], [3.995, 8.526, 18.273], [5.672, 10.502, 19.828], [2.596, 13.147, 19.917], [9.006, 7.857, 20.074], [9.891, 11.884, 19.725], [12.43, 4.773, 20.13], [12.99, 9.221, 19.935], [4.855, 6.384, 20.295], [3.269, 10.971, 22.888], [5.722, 3.89, 22.888], [6.539, 8.139, 22.888], [7.357, 12.387, 22.888], [9.81, 5.306, 22.888], [10.628, 9.555, 22.888], [13.898, 6.722, 22.888], [4.904, 12.859, 24.501], [7.357, 5.778, 24.501], [8.175, 10.027, 24.501], [14.716, 4.362, 24.501], [11.445, 7.194, 24.501], [12.263, 11.443, 24.501], [4.086, 8.611, 24.501], [5.722, 10.499, 26.899], [2.451, 13.331, 26.899], [8.992, 7.666, 26.899], [9.81, 11.915, 26.899], [12.263, 4.834, 26.899], [13.08, 9.083, 26.899], [4.904, 6.25, 26.899], [3.269, 10.971, 28.512], [5.722, 3.89, 28.512], [6.539, 8.139, 28.512], [7.357, 12.387, 28.512], [9.81, 5.306, 28.512], [10.628, 9.555, 28.512], [13.898, 6.722, 28.512]]}, "structure_relaxed_by_DFT": {"cell_angstrom": [[11.447, 0.0, 0.0], [-5.723, 9.913, 0.0], [0.0, 0.0, 34.012]], "elements": ["N", "N", "N", "N", "N", "N", "N", "N", "N", "N", "N", "N", "Mo", "Mo", "Mo", "Mo", "Mo", "Mo", "Mo", "Mo", "Mo", "Mo", "Mo", "Mo", "Mo", "Mo", "Mo", "Mo", "N", "N", "N", "N", "N", "N", "N", "N", "N", "N", "N", "N", "N", "N", "N", "N", "Mo", "Mo", "Mo", "Mo", "Mo", "Mo", "Mo", "Mo", "Mo", "Mo", "Mo", "Mo", "Mo", "Mo", "Mo", "Mo", "N", "N", "N", "N", "N", "N", "N", "N", "N", "N", "N", "N", "N", "N", "N", "N", "Mo", "Mo", "Mo", "Mo", "Mo", "Mo", "Mo", "Mo", "Mo", "Mo", "Mo", "Mo", "Mo", "Mo", "Mo", "Mo", "N", "N", "N", "N", "N", "N", "N", "N", "N", "N", "N", "N", "N", "N", "N", "N", "Mo", "Mo", "Mo", "Mo", "Mo", "Mo", "Mo", "Mo", "Mo", "Mo", "Mo", "Mo", "Mo", "Mo", "Mo", "Mo", "N", "N", "N", "N", "Bi", "Bi", "Bi", "Bi", "Bi", "Bi", "Bi", "Bi", "Bi", "Bi", "Bi", "Bi", "Bi", "Bi", "Bi", "Bi", "Bi", "Bi", "Bi", "Bi", "Bi", "Bi", "Bi", "Bi", "Bi", "Bi", "Bi", "Bi", "Bi", "Bi", "Bi", "Bi", "Bi", "Bi", "Bi", "Bi", "Bi", "Bi", "Bi", "Bi", "Bi", "Bi"], "positions_angstrom": [[8.576, 3.297, 5.509], [5.714, 8.253, 5.509], [2.853, 3.297, 5.509], [-0.009, 8.253, 5.509], [1.432, 0.835, 5.507], [-1.429, 5.792, 5.507], [7.156, 0.835, 5.507], [4.294, 5.792, 5.507], [1.422, 5.79, 5.5], [4.284, 0.833, 5.5], [7.146, 5.79, 5.5], [10.008, 0.833, 5.5], [5.722, 9.913, 6.669], [8.584, 4.956, 6.669], [-0.001, 9.913, 6.669], [2.86, 4.956, 6.669], [4.248, 2.454, 6.607], [1.387, 7.411, 6.607], [9.972, 2.454, 6.607], [7.11, 7.411, 6.607], [1.474, 2.451, 6.612], [-1.388, 7.408, 6.612], [7.197, 2.451, 6.612], [4.335, 7.408, 6.612], [2.859, 0.045, 6.61], [-0.003, 5.002, 6.61], [8.582, 0.045, 6.61], [5.72, 5.002, 6.61], [0.003, 3.298, 7.914], [-2.858, 8.255, 7.914], [5.727, 3.298, 7.914], [2.865, 8.255, 7.914], [1.44, 0.82, 8.093], [-1.422, 5.777, 8.093], [7.164, 0.82, 8.093], [4.302, 5.777, 8.093], [4.271, 0.84, 8.061], [1.409, 5.797, 8.061], [9.994, 0.84, 8.061], [7.133, 5.797, 8.061], [2.863, 3.303, 8.106], [0.001, 8.26, 8.106], [8.586, 3.303, 8.106], [5.724, 8.26, 8.106], [11.377, 0.058, 9.484], [8.515, 5.015, 9.484], [5.654, 0.058, 9.484], [2.792, 5.015, 9.484], [1.321, 2.517, 9.449], [-1.541, 7.473, 9.449], [7.044, 2.517, 9.449], [4.182, 7.473, 9.449], [0.048, 4.83, 9.457], [-2.814, 9.787, 9.457], [5.772, 4.83, 9.457], [2.91, 9.787, 9.457], [-1.311, 2.506, 9.453], [-4.172, 7.462, 9.453], [4.413, 2.506, 9.453], [1.551, 7.462, 9.453], [2.862, 1.652, 10.747], [0.0, 6.609, 10.747], [8.585, 1.652, 10.747], [5.723, 6.609, 10.747], [-1.432, 4.131, 10.925], [-4.293, 9.088, 10.925], [4.292, 4.131, 10.925], [1.43, 9.088, 10.925], [0.0, 1.651, 10.925], [-2.862, 6.608, 10.925], [5.723, 1.651, 10.925], [2.862, 6.608, 10.925], [1.432, 4.131, 10.925], [-1.43, 9.088, 10.925], [7.155, 4.131, 10.925], [4.293, 9.088, 10.925], [-5.69, 9.888, 12.285], [-2.839, 4.922, 12.284], [0.029, 9.903, 12.28], [2.884, 4.94, 12.29], [4.235, 2.404, 12.261], [1.371, 7.36, 12.266], [9.947, 2.414, 12.272], [7.077, 7.376, 12.272], [1.489, 2.428, 12.276], [-1.37, 7.385, 12.274], [7.194, 2.417, 12.271], [4.34, 7.381, 12.272], [2.834, 0.132, 12.287], [-0.022, 5.085, 12.287], [8.558, 0.138, 12.289], [5.696, 5.088, 12.285], [-0.013, 3.322, 13.675], [-2.872, 8.284, 13.674], [5.718, 3.318, 13.679], [2.867, 8.284, 13.67], [1.422, 0.843, 13.762], [-1.444, 5.796, 13.752], [7.152, 0.86, 13.779], [4.274, 5.818, 13.772], [4.299, 0.837, 13.704], [1.441, 5.791, 13.715], [10.029, 0.842, 13.704], [7.158, 5.797, 13.7], [2.833, 3.305, 16.093], [0.018, 8.279, 16.094], [8.572, 3.36, 16.098], [5.766, 8.302, 16.103], [-0.008, 0.06, 15.085], [-2.876, 5.011, 15.066], [5.708, 0.046, 15.087], [2.84, 5.028, 15.108], [1.439, 2.53, 15.002], [-1.411, 7.491, 14.983], [7.143, 2.535, 15.055], [4.308, 7.494, 15.028], [0.027, 4.986, 15.075], [2.9, 0.02, 15.082], [5.743, 4.978, 15.059], [8.632, 0.023, 15.075], [-1.439, 2.485, 15.063], [-4.284, 7.445, 15.043], [4.282, 2.484, 15.039], [1.439, 7.443, 15.036], [4.356, 0.913, 16.225], [1.396, 5.853, 16.242], [9.997, 0.839, 16.237], [7.129, 5.812, 16.233], [5.128, 13.022, 18.063], [7.382, 5.827, 18.623], [8.115, 9.93, 18.011], [14.854, 4.535, 18.344], [11.368, 7.074, 18.406], [12.315, 11.491, 17.932], [3.913, 8.463, 18.163], [5.632, 10.485, 19.65], [2.632, 13.153, 19.839], [9.039, 7.857, 20.138], [9.81, 11.83, 19.684], [12.399, 4.756, 20.112], [12.979, 9.187, 19.872], [4.894, 6.395, 20.23], [3.275, 11.005, 22.658], [5.728, 3.924, 22.658], [6.546, 8.173, 22.658], [7.363, 12.422, 22.658], [9.816, 5.341, 22.658], [10.634, 9.589, 22.658], [13.904, 6.757, 22.658], [4.91, 12.894, 24.271], [7.363, 5.813, 24.271], [8.181, 10.061, 24.271], [14.722, 4.397, 24.271], [11.451, 7.229, 24.271], [12.269, 11.478, 24.271], [4.093, 8.645, 24.271], [5.728, 10.533, 26.669], [2.457, 13.366, 26.669], [8.998, 7.701, 26.669], [9.816, 11.95, 26.669], [12.269, 4.869, 26.669], [13.087, 9.117, 26.669], [4.91, 6.285, 26.669], [3.275, 11.005, 28.282], [5.728, 3.924, 28.282], [6.546, 8.173, 28.282], [7.363, 12.422, 28.282], [9.816, 5.341, 28.282], [10.634, 9.589, 28.282], [13.904, 6.757, 28.282]]}, "work_of_adhesion_is_capped": "The calculated work to part is larger than the metal's own work of cohesion, so the work of adhesion is the latter. The work to part is the interface's, and a margin of under about 0.1 J/m² doesn't settle which would break first.", "notes_on_the_results": {"warnings": ["To fit the cell, the film's area is reduced by over 5%. The metal's surface energy is that strained film's. The comparison with measurements used unstrained ones, so it doesn't test this one.", "The work to part, the contact angle and any cap on the work of adhesion are the strained film's too. A thick film or a drop would shed the strain, and its values would need a less strained cell."]}, "run_times": ["search of a film's placings with PET-MAD (170 atoms): 116 s on 16 vCPUs (AMD EPYC).", "r²SCAN+rVV10 relaxation of a slab, 5 runs (42 to 170 atoms): 54 to 727 s each on 16 vCPUs (AMD EPYC, Intel Xeon).", "r²SCAN+rVV10 relaxation of a metal's crystal and slab, 2 runs (2 atoms): 14 to 24 s each on 16 vCPUs (AMD EPYC)."]}